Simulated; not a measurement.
{"fragment": "RhCl3", "formula": "RhCl3", "face": "RhAl(110)", "about": "Part of a network of reactions for the thermal atomic layer deposition of RhAl on itself. The slab was cut from the crystal at rev-vdW-DF2's lattice (a = 2.990 Å), and is 6.4 Å thick, with its lowest 50% of atoms held and Al and Rh outermost. In rev-vdW-DF2 it had the lowest surface energy of 8 endings of 5 low-index faces that aren't polar, each in its smallest cell, at chemical potentials midway between those of the film's equilibria with its two neighbouring solids. In rev-vdW-DF2's tests of this slab with Cl, CO and an adatom, a finer k-mesh than the energies' moved an energy of adsorption by up to 0.04 eV (2.3%), a wider cell (where the site was the same) by 0.009 eV (0.5%), and more held layers by 0.06 eV (3.7%), where the percentages are of those energies' mean size.", "method": "Plane-wave PAW DFT. rev-vdW-DF2 made the structures and vibrations, from starts that learned potentials proposed, and r²SCAN+rVV10, optB88-vdW and RPBE are single points on those structures. optB88-vdW is close kin to rev-vdW-DF2, so their agreement shows little, and RPBE has no dispersion, so it binds large fragments too weakly. A star marks what is adsorbed. Each fragment is alone in its cell on a clean face, where a film that grows is crowded and rough. Energies are electronic, with no zero-point energy unless they say so. The slab is Al32Rh32, with its lowest 32 atoms held, in a cell of 1.01 nm² by 25 Å, with a dipole correction. Its k-mesh is 2×2 shifted for structures and 3×3 for energies, which are extrapolated from a Gaussian smearing of 0.2 eV. Each energy had a search for lower electronic states. rev-vdW-DF2's also tested for a magnet, and the other methods have spin only where it found one. Free molecules and solids were relaxed in rev-vdW-DF2 too, in cells and meshes of their own, and each method has one cutoff for them and the slab. Atoms count as bonded within 1.22 times the sum of their covalent radii plus 0.1 Å, and hollows of different stacking aren't told apart. Wavenumbers are with the slab held still, so by the reduced mass the stretch of a bond to one of its atoms is too low, by up to about half where that atom is much the lighter.", "search": "The learned potential PET-MAD relaxed 112 starts, which were made by bringing the free molecule down onto the face, and as that could put its centre on the slab, 48 more that were docked. It then tried 64 changes to the lowest. Another learned potential relaxed 144 more starts. DFT relaxed 6 of the proposed structures.", "known_errors": ["Against 9 binding energies of H, O and small molecules on Ru, Rh and Ir, derived from measurements, the mean absolute error was 0.33 eV (29% of the mean size) in rev-vdW-DF2, 0.49 (43%) in r²SCAN+rVV10, 0.33 (29%) in optB88-vdW and 0.29 (25%) in RPBE. In rev-vdW-DF2, all of them were too strong. RPBE's error is mostly that of NH₃ and two alkanes, which it binds too weakly or not at all. In rev-vdW-DF2, 7 differences between them of over 0.2 eV (0.61 on average) were 25% off, and 100% had the right sign. So rev-vdW-DF2 missed our pass mark (0.2 eV and 25%, with differences under 50% off and 85% right in sign). Trends between faces are barely tested. No measured case had a halogen, a precursor or a large ligand, or was on Mo or a compound.", "In all 26 whole reactions that were checked against tabulated enthalpies (of metal halides, carbonyls and RuO₄), all four methods put the way from the gaseous precursor to the film too far uphill, by a mean 1.6 to 1.9 eV a molecule (47% to 57% of the mean size). Their spread doesn't show this error, and how it's shared among the steps is unknown.", "A random 75 early fragments were searched again, about three times as hard and from another seed. In rev-vdW-DF2 that found a state over 0.1 eV lower (3% of a mean formation energy) in 6 of them, by at most 0.8 eV. The larger ones among them had had about 50 to 65 starts on PET-MAD, where later ones have 112."], "first_starts_that_became_something_else_on_PET-MAD": {"RhCl2* + Cl*": 88, "RhCl* + 2 Cl*": 12, "Rh* + 3 Cl*": 2}, "adsorption_energy_eV": {"reaction": "RhCl3(g) → RhCl3*", "unpaired_electrons_in_the_gas": 2, "rev-vdW-DF2": -4.64, "r²SCAN+rVV10": -4.97, "optB88-vdW": -4.6, "RPBE": -3.01, "range": "1.96 eV, 46% of their mean size (0.37 eV without RPBE)", "signs": "agree"}, "formation_energy_eV": {"reaction": "Rh(solid) + 3 HCl(g) → RhCl3* + 1.5 H2(g)", "rev-vdW-DF2": -1.98, "r²SCAN+rVV10": -2.37, "optB88-vdW": -2.16, "RPBE": -0.79, "range": "1.58 eV, 87% of their mean size (0.39 eV without RPBE)", "signs": "agree"}, "desorption": {"about": "Whole, by detailed balance with an ideal gas, assuming that every collision sticks with no barrier, on 15 sites a nm². It may react sooner. The adsorbate's atoms vibrate harmonically on a rigid slab, with imaginary modes and those under 50 cm⁻¹ raised to that, which understates the entropy of what is loosely bound.", "°C": [200, 300, 400], "rev-vdW-DF2_zero_point_change_on_adsorbing_eV": 0.02, "free_energy_of_adsorption_at_10_Pa_eV": {"rev-vdW-DF2": [-3.23, -2.95, -2.68], "r²SCAN+rVV10": [-3.57, -3.29, -3.01], "optB88-vdW": [-3.19, -2.92, -2.64], "RPBE": [-1.6, -1.32, -1.05]}, "log10_rate_constant_per_s": {"rev-vdW-DF2": [-30.7, -22.3, -16.4], "r²SCAN+rVV10": [-34.2, -25.2, -18.9], "optB88-vdW": [-30.3, -21.9, -16.1], "RPBE": [-13.3, -7.9, -4.2], "range": [20.9, 17.3, 14.7], "range_without_RPBE": [3.9, 3.3, 2.8]}}, "in_rev-vdW-DF2": {"bonded": "Rh to 2 Al and 1 Rh; Cl to 1 Rh; Cl to 1 Al and 1 Rh (×2)", "bonds_to_the_slab_Å": {"Rh1–Al(s)": [2.53, 2.53], "Rh1–Rh(s)": [2.62], "Cl2–Rh(s)": [2.48], "Cl3–Al(s)": [2.55], "Cl3–Rh(s)": [2.57], "Cl4–Al(s)": [2.56], "Cl4–Rh(s)": [2.57]}, "own_bonds_Å": {"Rh1–Cl2": 2.55, "Rh1–Cl3": 2.36, "Rh1–Cl4": 2.36}, "bader_charge_e": -1.73, "bader_charges_e": {"Rh1": -0.19, "Cl2": -0.47, "Cl3": -0.54, "Cl4": -0.54}, "work_function_eV": {"clean": 5.05, "with_it": 5.31}, "d_band_centre_of_the_bonded_atoms_when_clean_eV": -1.61, "moment_of_the_cell_μB": 0.51, "largest_move_of_a_slab_atom_Å": 0.14, "wavenumbers_cm-1": "45 64 70 82 112 147 149 169 187 199 242 271", "poses_and_their_eV_above_it_on_the_structures_mesh": [["Rh to 2 Al and 1 Rh; Cl to 1 Rh; Cl to 1 Al and 1 Rh (×2)", 0.0], ["Rh to 2 Al and 1 Rh; Cl to 1 Al and 1 Rh (×2); Cl to 1 Rh", 0.0], ["Rh to 1 Al and 2 Rh; Cl to 1 Al and 1 Rh (×2)", 0.39]], "structure_Å": "Rh1 0.00 0.00 1.87; Cl2 -2.04 1.45 2.36; Cl3 -1.03 -2.11 2.09; Cl4 1.65 1.68 2.09; Al(s) -1.44 -0.79 -0.05; Al(s) 0.26 1.62 -0.05; Rh(s) 1.28 -0.90 -0.24; Rh(s) -2.36 1.67 -0.09; Rh(s) -0.47 -3.28 -0.13; Rh(s) 2.93 1.54 -0.13"}, "doubts": ["Some of these results are doubtful; see the notes after them."], "notes_on_the_results": {"doubts": ["In DFT 3 of its 6 starts didn't stay whole, and the lowest of those became RhCl2* + Cl*, so this minimum may be a high and short-lived one, whose energy is no guide to how strongly the face binds it."]}, "run_times": ["a search for a fragment's poses with the learned potential PET-MAD (68 atoms): 1,139 s on 16 vCPUs (Intel Xeon).", "relaxations with a learned potential, and not DFT (68 atoms): 23 s on one shared H100.", "rev-vdW-DF2 relaxation of a slab, 7 runs (64 to 68 atoms): 21 to 284 s each on 16 vCPUs (AMD EPYC, Intel Xeon).", "rev-vdW-DF2 single point on a slab, with a search for lower electronic states, 3 runs (64 to 68 atoms): 12 to 320 s each on 16 vCPUs (AMD EPYC, Intel Xeon).", "r²SCAN+rVV10 single point on a slab, with a search for lower electronic states, 2 runs (64 to 68 atoms): 72 to 357 s each on 16 vCPUs (AMD EPYC, Intel Xeon).", "optB88-vdW single point on a slab, with a search for lower electronic states, 2 runs (64 to 68 atoms): 21 to 712 s each on 16 vCPUs (AMD EPYC, Intel Xeon).", "RPBE single point on a slab, with a search for lower electronic states, 2 runs (64 to 68 atoms): 18 to 91 s each on 16 vCPUs (AMD EPYC).", "rev-vdW-DF2 force constants of an adsorbate by finite differences in the DFT code (68 atoms): 1,004 s on 16 vCPUs (Intel Xeon)."]}